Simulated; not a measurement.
{"formula": "AuTiF6", "space_group": "P-1", "property": "lattice thermal conductivity", "of": {"temperature_K": 600}, "method": {"name": "the phonons' Boltzmann equation by relaxation times, with three-phonon and isotope scattering but none by spins, and wave-like tunnelling between branches, on forces from r²SCAN+U+rVV10", "program": "The DFT code and phono3py 4.13, with our own scripts for the force constants", "known_error": "In our tests near 300 K, some in PBEsol, crystals that were too anharmonic for this method or had imaginary modes came out at 0.3 to 4 times the measured value."}, "notes": ["The crystal is taken as perfectly ordered, and any mixing of its elements on one kind of site, as in a solid solution, would usually lower the conductivity, and greatly if their masses differ widely.", "The forces are those of the antiferromagnetic state that was calculated, at 0 K. Heat that the spins carry is left out, and so is their scattering of phonons. That scattering would lower the lattice's part, above all where the spins are disordered. In our test at 300 K, MnF₂, MnO and MnTe, and NiO and Fe₂O₃ with a U, came out at 0.7 to 1.4 times their measured conductivities, but Cr₂O₃ at 3.4 times.", "An element's sites are numbered in the order in which the structure lists them.", "Wavevectors q are in the reciprocal axes of the conventional cell.", "The values leave out spin–orbit coupling.", "The remaining notes are on the crystal's structure and ground state.", "With spin–orbit coupling a gap in r²SCAN+U+rVV10 is usually too narrow, so it needn't be nearer the real one than the gap without.", "r²SCAN+U+rVV10 can choose the wrong magnetic order, or give one to a crystal that really has none."], "caution": "Some of these results are doubtful; see the notes after them.", "values": {"conductivity_W_per_m_K": null}, "structure": {"cell": {"a": 4.999, "b": 5.008, "c": 5.47, "alpha": 66.73, "beta": 87.76, "gamma": 61.4}, "sites": [["Au", "1a", 0, 0, 0], ["Ti", "1f", 0.5, 0, 0.5], ["F", "2i", 0.1393, 0.1459, 0.2626], ["F", "2i", 0.2425, 0.1888, 0.7228], ["F", "2i", 0.4847, 0.3965, 0.2959]], "relaxed_in": "r²SCAN+U+rVV10 (U = 1.4 eV on Ti)", "starting_structure": "a calculated one from the Alexandria database"}, "ground_state": {"method": "r²SCAN+U+rVV10", "program": "dft", "energy_above_hull_meV_per_atom": 49, "magnetic_order": "antiferromagnetic"}, "notes_on_the_results": {"notes": ["The conductivity isn't settled, since the fitted force constants give imaginary phonons, among them one of 10i cm⁻¹ at q = (0, 1/4, 1/12) (in the Brillouin zone of P-1), with 55% of its kinetic energy on Au, 32% on F (11% on F3 and 11% on F2) and 13% on Ti, which may be the fit's error or a real instability.", "With the imaginary modes simply left out, phono3py gives 1.5 W/(m K) at 600 K, as a mean over directions, with principal values from 1.0 to 1.8. That is by relaxation times and tunnelling, and without four-phonon scattering. It may be far off, and counts as no value. In our test in DFT, five real crystals with modes of up to 110i cm⁻¹ came out at 0.3 to 1.9 times their measured conductivities.", "A separate calculation of its harmonic spectrum, by frozen waves, found no imaginary mode at its own wavevectors.", "The remaining notes are on the crystal's structure and ground state.", "The crystal has moments on Au, which has no U, and in our tests on such compounds the gap in r²SCAN+U+rVV10 was typically a third of HSE06's."]}, "run_times": {"this_property": ["Drawing of randomly displaced supercells: 2 s on 4 vCPUs (Intel Xeon).", "r²SCAN+U+rVV10 single point, 90 runs (spin-polarised): from 12 s (48 atoms, 2×2×2 k-mesh) to 80 s (80 atoms, 18 k-points) on 16 vCPUs (AMD EPYC), summing to 48 min.", "PBEsol+U single point, 4 runs (16 atoms, spin-polarised): from 10 s (24 k-points, light settings) to 14 s (48 k-points) on 4 vCPUs (AMD EPYC), summing to 47 s.", "PBEsol+U search for the lowest filling of the orbitals, 2 runs (16 atoms, 18 k-points, spin-polarised, light settings): 5 to 7 s each on 4 vCPUs (AMD EPYC).", "PBEsol+U relaxation, 3 runs (16 atoms, spin-polarised): from 8 s (40 k-points, 2 steps) to 26 s (168 k-points, 2 steps) on 16 vCPUs (AMD EPYC), summing to 57 s.", "PBEsol+U single point with band energies, 2 runs (16 atoms, 168 k-points, spin-polarised): 18 s (bands at 145 k-points) and 28 s (bands at 74 k-points) on 16 vCPUs (AMD EPYC).", "PBEsol+U DFPT permittivity and Born charges with their ground state (16 atoms, 75 k-points, further k-points of its own for the field's response, spin-polarised): 64 s on 16 vCPUs (AMD EPYC).", "phono3py, harmonic phonons, after a fit of force constants to given forces (8 atoms, 1,331 q-points): 86 s on 16 vCPUs (AMD EPYC).", "phono3py, phonon Boltzmann transport by relaxation times with three-phonon scattering, after a fit of force constants to given forces (8 atoms, 1,331 q-points): 9.5 min on 16 vCPUs (AMD EPYC).", "Together these used 16 vCPU-hours."]}}